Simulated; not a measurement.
{"formula": "LaAg2Al", "space_group": "P6_3/mmc", "property": "Bader charges", "method": {"name": "r²SCAN, with Bader's analysis of the density", "program": "our DFT code", "known_error": "In our tests on over 100 crystals, our DFT code's and VASP's mean charges of an element differed by 0.01 e in the median, and by about 0.3 e at most, in perchlorates, where our DFT code's match a calculation with all the electrons."}, "notes": ["A Bader charge is not an oxidation state: in a salt it's usually smaller, and in an alloy it also counts how the atoms share the space.", "Our own script averages the atoms' charges, and gives any maximum of the density on a bond between two like atoms of a non-metal or metalloid to those atoms.", "Electrons between the atoms, as in an electride, count as an atom's unless the density has a maximum there."], "values": {"mean_charges_e": {"La": 1.52, "Ag": -1.08, "Al": 0.64}, "mean_basin_volumes_Å3": {"La": 23.9, "Ag": 25.3, "Al": 17.5}}, "structure": {"cell": {"a": 4.59, "c": 10.093}, "sites": [["La", "2c", "1/3", "2/3", 0.25], ["Ag", "4f", "1/3", "2/3", 0.5666], ["Al", "2a", 0, 0, 0]], "relaxed_in": "r²SCAN", "starting_structure": "a guess, made by putting other elements into a known structure and scaling its cell"}, "ground_state": {"method": "r²SCAN", "program": "our DFT code", "energy_above_hull_meV_per_atom": 73, "magnetic_order": "none"}, "notes_on_the_results": {"notes": ["The remaining notes are on the crystal's structure and ground state.", "Another structure of this formula, one from Alexandria in space group Pnma, lies 30 meV per atom below the crystal."]}, "run_times": {"this_property": ["Our DFT code, r²SCAN single point with Bader charges (8 atoms, 605 k-points): 29 s on 4 vCPUs (Intel Xeon)."]}}